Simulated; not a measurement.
{"formula": "Ca2SnGeSe4", "space_group": "P2/m", "property": "band gap under pressure", "method": {"name": "r²SCAN+rVV10, from cells of slightly less and more volume with the shape and atoms relaxed, at 0 K", "program": "dft", "known_error": "In our tests of r²SCAN on nine mostly stiff crystals without moments, the gap's dE/d ln V was on average 1.0 eV from the measured one and its dE/dP 7 meV per GPa, though a soft crystal's error per GPa can be many times that."}, "notes": ["The slopes leave out spin–orbit coupling, which can change them.", "The remaining notes are on the crystal's structure and ground state.", "The gap in r²SCAN+rVV10 is typically 20 to 30% too narrow, by our tests."], "values": {"gap_slope_with_pressure_meV_per_GPa": -19.3, "gap_slope_with_log_volume_eV": 1.08, "least_direct_gap_slope_with_log_volume_eV": 1.08, "hydrostatic_bulk_modulus_GPa": 56.1}, "structure": {"cell": {"a": 7.2, "b": 4.152, "c": 7.248, "beta": 109.29}, "sites": [["Ca", "1a", 0, 0, 0], ["Ca", "1e", 0.5, 0.5, 0], ["Sn", "1f", 0, 0.5, 0.5], ["Ge", "1g", 0.5, 0, 0.5], ["Se", "2m", 0.2585, 0, 0.7521], ["Se", "2n", 0.2592, 0.5, 0.2543]], "relaxed_in": "r²SCAN+rVV10", "starting_structure": "a calculated one from the Alexandria database"}, "ground_state": {"method": "r²SCAN+rVV10", "program": "dft", "energy_above_hull_meV_per_atom": 103, "band_gap_eV": 1.19, "band_gap_with_spin_orbit_eV": 1.15, "magnetic_order": "none"}, "notes_on_the_results": {"notes": ["With 2% less and more volume (steps of 0.02 in ln V), and the shape and atoms relaxed, the pressure changes by +1.17 and −1.08 GPa, which is a bulk modulus of 56.1 GPa. Each 1% of volume changes a by 0.35%, b by 0.36% and c by 0.30%, and the angles too.", "The r²SCAN+rVV10 gap changes by −23 meV when squeezed and by +20 meV when stretched, so dE/d ln V is 1.08 eV and dE/dP is −19.3 meV per GPa.", "The gap stays direct, so the least direct gap has nearly the same slope."]}, "run_times": {"this_property": ["r²SCAN+rVV10 relaxation in a fixed cell, 7 runs (8 atoms, 200 k-points): from 7 s (1 step) to 18 s (3 steps) on 16 vCPUs (Intel Xeon), summing to 85 s.", "r²SCAN+rVV10 single point with band energies, 3 runs (8 atoms, bands at 56 k-points): from 9 s (54 k-points) to 9 s (48 k-points) on 4 vCPUs (AMD EPYC), summing to 27 s.", "Together these used 24 vCPU-minutes."]}}